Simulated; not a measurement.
{"material": "amorphous SiO₂/largely crystalline HfO₂ with an oxide layer of Ac, at 10.9×10¹⁴ cations/cm²", "family": "thinner and thicker dipole layers between amorphous silica and largely crystalline hafnia", "design": {"dopant": "Ac", "codopant": null, "share": 50, "cations": 12}, "added_cations_1e14_per_cm2": {"Ac": 10.88}, "method": "Learned potentials made this structure. NEP89 quenched the two films, and PET-MAD relaxed them, and then, with every mass set to 25 u, melted the middle of the stack at 5000 K, held it at 3200 K for 4.5 ps, cooled it to 1400 K in 9 ps and then to 100 K, and relaxed it. r²SCAN at 500 eV (PAW, Γ point, dipole correction) then relaxed it for up to 12 steps, towards 0.12 eV/Å. Atoms tagged 0 stayed where the potentials put them, and those tagged 2 moved as one body. The undoped stacks' and crystalline oxides' values were calculated beforehand in the DFT code, with the same PAW files. A threshold shift is the vacuum step of a blank, which is the same stack with a layer of HfO₂, less this stack's. The blank's layer has as many cations as this one. What HSE06 adds to the blank is taken from a blank with eight. No cell was tested for whether bonds still join the silica to the hafnia.", "check_against_measurements": "At this dose the method failed its check. With La, Al and Y, mean shifts from the blank were 0.37 V off, where predicting no shift gives 0.29, though the three came out in the measured order. From the stack with no layer, which wasn't the check's zero, they were 0.20 V off. The measured values were interpolated or scaled from other doses, and the other elements and quantities are unchecked at this one. No measured shift was compared for Ac.", "limits": "There is no silicon channel, gate metal or fixed charge, and the layer was put at the interface by hand. The potentials have no explicit long-range electrostatics. PET-MAD's energies favour large dipoles more than r²SCAN's do, so it probably exaggerates differences between layers. The slab's free faces can set its gap. The melt's height is fixed by an assumed volume for each oxide, which the added thickness mostly repeats.", "note": "This is one small glass. Its step scatters from glass to glass by 0.6 to 1.2 V, depending on the layer, so only the mean of many is a prediction. A state's shares are as the DFT code divides it among the atoms, and another division would give other shares.", "zero_of_the_shifts": "The blank only adds HfO₂ to HfO₂, which should shift nothing, yet its vacuum step lies 0.41 ± 0.05 V from that of the stack with no layer, for an unknown cause. So the zero of these shifts is unsure by about that much, and those from the blank were mostly more negative than the measured ones.", "threshold_shift_of_all_cells_V": {"mean": -0.761, "standard_error": 0.081, "cells": 127, "mean_from_the_stack_with_no_layer": -0.349}, "r2SCAN": {"vacuum_step_hafnia_less_silica_eV": -1.759, "slab_gap_eV": 3.259, "highest_filled_state_shares": {"O": 0.92, "Si": 0.01, "Hf": 0.0, "Ac": 0.06}, "lowest_empty_state_shares": {"O": 0.39, "Si": 0.0, "Hf": 0.6, "Ac": 0.0}, "threshold_shift_V": 0.412, "largest_force_left_eV_per_angstrom": 0.065, "dopants": {"Ac": {"effective_coordination_number": 5.72, "oxygen_bond_angstrom": 2.523, "share_of_its_oxygens_on_Si": 0.5, "share_of_its_oxygens_on_Hf": 0.4}}, "Si_O_Si_bridges": 40, "oxygens_on_one_Si": 16, "O_O_bonds": 0}, "structure_from_the_learned_potentials": {"cell_angstrom": [10.5, 10.5, 32.0], "elements": "O Si Si Si O O O Si O O O O O O O Si O O Si Si O O Si O O Si O O Si O Si O Si O Si O O O Si O O O O O Si Si O O O Si O O O O Si O O Si O O O O O Si O Si O Si Si Si O O O O Hf O O O Hf Hf O Hf O Hf Hf O O Hf O O O O Hf O O O O Hf Hf O O O Hf O O Hf O O O O Hf O Hf Hf O O Hf Hf Hf O O O O O O O O O Hf O O Hf Hf Hf Hf O O O O Hf O O O O O Ac Ac Ac Ac Ac Ac O O O O O O O O O O O Ac O Ac O O Ac Ac O Ac O O Ac", "tags": "000101011001010100111011011100010111100000010000100101010111101011000101121212111112222212121112122222221121222112121211212212111121221211222111111111111111111111111111111111", "positions_angstrom": [[7.743, 0.365, 5.783], [9.655, 6.299, 8.402], [7.18, 1.645, 6.658], [9.962, 6.561, 11.402], [1.966, 5.513, 5.985], [2.841, 3.712, 10.011], [10.245, 7.582, 7.617], [5.094, 1.346, 12.87], [6.278, 5.208, 11.727], [6.762, 8.245, 5.589], [7.498, 1.3, 8.236], [10.211, 0.334, 11.164], [8.402, 5.485, 7.751], [8.909, 6.239, 12.551], [0.429, 5.288, 8.324], [9.474, 0.198, 12.667], [3.124, 0.401, 7.01], [3.268, 7.054, 7.747], [3.031, 2.678, 11.27], [5.422, 6.469, 11.423], [4.535, 2.274, 11.636], [9.973, 4.476, 6.032], [0.67, 3.907, 11.988], [10.336, 3.907, 13.355], [5.882, 6.712, 7.576], [5.611, 6.216, 15.485], [6.232, 2.165, 13.627], [7.232, 10.0, 10.305], [1.796, 0.036, 7.879], [5.55, 1.588, 6.459], [4.544, 6.226, 8.334], [2.203, 1.264, 11.089], [3.195, 3.532, 8.426], [9.286, 6.649, 9.921], [2.072, 7.17, 16.133], [2.019, 5.899, 17.107], [9.725, 3.162, 16.987], [1.057, 1.199, 8.774], [6.973, 10.341, 8.785], [4.412, 6.795, 5.449], [4.245, 4.676, 7.952], [9.366, 8.758, 5.597], [4.045, 2.17, 8.535], [3.008, 8.64, 13.095], [7.913, 9.271, 6.178], [8.308, 4.665, 6.354], [7.144, 5.593, 5.55], [2.264, 9.379, 8.925], [3.199, 8.283, 16.356], [2.872, 6.86, 6.17], [5.365, 10.351, 8.427], [3.978, 6.452, 12.288], [7.734, 9.245, 7.826], [5.626, 10.4, 12.326], [6.051, 6.814, 5.964], [0.165, 2.857, 10.823], [7.751, 3.126, 6.328], [6.782, 9.436, 11.746], [2.205, 3.486, 12.438], [1.494, 1.718, 16.078], [3.926, 1.146, 13.966], [1.903, 3.441, 7.414], [10.465, 10.009, 13.761], [0.908, 4.65, 6.891], [4.67, 6.575, 9.92], [3.574, 7.246, 13.665], [0.64, 10.018, 6.908], [0.274, 8.526, 6.417], [4.538, 0.976, 7.577], [0.712, 1.37, 10.381], [1.712, 7.989, 5.779], [0.742, 8.105, 16.098], [0.952, 4.04, 22.921], [2.246, 5.841, 24.729], [10.04, 2.557, 22.459], [10.219, 2.346, 24.523], [3.242, 7.546, 19.364], [2.247, 9.342, 24.732], [4.764, 2.545, 22.307], [5.117, 5.852, 22.444], [3.176, 1.861, 21.45], [0.069, 5.799, 22.382], [0.514, 0.559, 22.747], [3.712, 9.34, 26.13], [6.377, 0.597, 25.028], [7.492, 2.349, 24.73], [4.964, 5.847, 24.546], [6.377, 7.595, 25.028], [3.794, 0.35, 16.905], [5.007, 0.594, 26.502], [5.873, 9.034, 20.503], [7.823, 4.097, 26.547], [9.99, 9.124, 22.416], [6.236, 4.071, 22.913], [1.22, 6.069, 20.743], [7.489, 9.347, 24.733], [8.293, 7.596, 19.1], [3.712, 2.34, 26.13], [8.969, 2.346, 26.111], [10.261, 7.596, 26.477], [7.821, 0.598, 26.545], [10.218, 5.845, 24.523], [3.711, 5.841, 26.128], [4.964, 9.346, 24.547], [0.992, 7.646, 22.898], [1.756, 0.616, 21.007], [2.564, 7.59, 26.546], [8.414, 9.606, 21.311], [2.564, 4.091, 26.546], [5.008, 7.592, 26.503], [1.132, 0.591, 25.011], [6.287, 7.698, 22.841], [2.28, 7.816, 21.06], [1.132, 4.09, 25.008], [3.965, 3.06, 17.954], [2.564, 0.59, 26.551], [7.432, 3.942, 21.116], [8.969, 5.844, 26.11], [10.035, 2.661, 18.894], [3.971, 4.479, 21.645], [10.263, 4.092, 26.479], [6.53, 5.845, 20.884], [10.26, 0.595, 26.478], [5.008, 4.094, 26.504], [3.797, 7.361, 22.291], [4.965, 2.347, 24.547], [5.676, 0.632, 22.685], [0.68, 9.159, 20.774], [4.95, 9.263, 22.371], [5.895, 2.675, 20.644], [2.247, 2.339, 24.732], [7.506, 7.737, 20.887], [1.132, 7.592, 25.008], [8.968, 9.345, 26.11], [2.55, 1.655, 17.754], [7.491, 5.846, 24.731], [1.398, 3.313, 18.482], [8.324, 2.085, 21.557], [7.822, 7.595, 26.545], [6.377, 4.096, 25.029], [10.217, 9.345, 24.523], [3.16, 9.693, 21.544], [0.46, 2.236, 20.728], [1.748, 0.359, 19.02], [0.283, 7.902, 11.718], [5.223, 2.444, 15.942], [9.247, 7.773, 14.491], [0.97, 4.144, 15.537], [2.242, 10.239, 14.798], [10.108, 8.929, 18.227], [7.76, 4.081, 13.281], [9.08, 4.443, 22.15], [5.75, 6.757, 17.036], [0.64, 5.394, 11.33], [2.363, 6.546, 14.574], [8.775, 9.27, 16.384], [4.825, 4.822, 15.433], [9.342, 0.818, 18.571], [8.879, 1.524, 13.322], [9.787, 5.75, 15.797], [7.416, 3.358, 15.73], [6.65, 0.875, 17.422], [4.803, 8.81, 17.919], [8.187, 9.541, 12.602], [3.038, 4.903, 19.193], [6.16, 7.932, 11.658], [7.163, 6.11, 14.955], [8.031, 5.162, 17.164], [7.121, 0.723, 19.832], [8.445, 3.834, 19.349], [8.586, 1.16, 15.956], [4.925, 7.374, 14.535], [9.09, 7.256, 22.084], [2.362, 8.076, 10.712]]}, "structure_after_r2SCAN": {"cell_angstrom": [10.5, 10.5, 32.0], "elements": "O Si Si Si O O O Si O O O O O O O Si O O Si Si O O Si O O Si O O Si O Si O Si O Si O O O Si O O O O O Si Si O O O Si O O O O Si O O Si O O O O O Si O Si O Si Si Si O O O O Hf O O O Hf Hf O Hf O Hf Hf O O Hf O O O O Hf O O O O Hf Hf O O O Hf O O Hf O O O O Hf O Hf Hf O O Hf Hf Hf O O O O O O O O O Hf O O Hf Hf Hf Hf O O O O Hf O O O O O Ac Ac Ac Ac Ac Ac O O O O O O O O O O O Ac O Ac O O Ac Ac O Ac O O Ac", "tags": "000101011001010100111011011100010111100000010000100101010111101011000101121212111112222212121112122222221121222112121211212212111121221211222111111111111111111111111111111111", "positions_angstrom": [[7.743, 0.365, 5.783], [9.655, 6.299, 8.402], [7.18, 1.645, 6.658], [9.992, 6.612, 11.388], [1.966, 5.513, 5.985], [2.849, 3.755, 9.988], [10.245, 7.582, 7.617], [5.154, 1.401, 12.752], [6.35, 5.22, 11.565], [6.762, 8.245, 5.589], [7.498, 1.3, 8.236], [10.222, 0.387, 11.121], [8.402, 5.485, 7.751], [8.934, 6.258, 12.504], [0.429, 5.288, 8.324], [9.49, 0.286, 12.618], [3.124, 0.401, 7.01], [3.268, 7.054, 7.747], [3.078, 2.723, 11.246], [5.487, 6.494, 11.37], [4.602, 2.309, 11.498], [9.973, 4.476, 6.032], [0.747, 3.99, 11.96], [10.435, 4.005, 13.334], [5.882, 6.712, 7.576], [5.778, 6.274, 15.374], [6.335, 2.169, 13.481], [7.286, 10.031, 10.288], [1.796, 0.036, 7.879], [5.55, 1.588, 6.459], [4.544, 6.226, 8.334], [2.233, 1.321, 11.072], [3.195, 3.532, 8.426], [9.311, 6.695, 9.903], [2.272, 7.358, 16.068], [2.196, 6.118, 17.08], [9.881, 3.334, 16.884], [1.057, 1.199, 8.774], [6.973, 10.341, 8.785], [4.412, 6.795, 5.449], [4.245, 4.676, 7.952], [9.366, 8.758, 5.597], [4.045, 2.17, 8.535], [3.132, 8.71, 13.031], [7.913, 9.271, 6.178], [8.308, 4.665, 6.354], [7.144, 5.593, 5.55], [2.264, 9.379, 8.925], [3.428, 8.449, 16.228], [2.872, 6.86, 6.17], [5.365, 10.351, 8.427], [4.085, 6.485, 12.279], [7.734, 9.245, 7.826], [5.628, 10.417, 12.249], [6.051, 6.814, 5.964], [0.231, 2.928, 10.8], [7.751, 3.126, 6.328], [6.818, 9.466, 11.725], [2.289, 3.572, 12.404], [1.556, 1.824, 16.052], [3.976, 1.287, 13.839], [1.903, 3.441, 7.414], [10.467, 10.165, 13.761], [0.908, 4.65, 6.891], [4.674, 6.614, 9.895], [3.74, 7.346, 13.631], [0.64, 10.018, 6.908], [0.274, 8.526, 6.417], [4.538, 0.976, 7.577], [0.742, 1.422, 10.378], [1.712, 7.989, 5.779], [0.962, 8.322, 15.997], [1.225, 4.246, 22.871], [2.499, 6.044, 24.651], [10.308, 2.756, 22.354], [10.472, 2.549, 24.444], [3.594, 7.732, 19.308], [2.5, 9.544, 24.654], [5.017, 2.751, 22.203], [5.386, 6.045, 22.356], [3.42, 2.07, 21.375], [0.392, 6.008, 22.267], [0.812, 0.753, 22.705], [3.966, 9.543, 26.051], [6.63, 0.8, 24.949], [7.746, 2.551, 24.652], [5.218, 6.049, 24.467], [6.63, 7.798, 24.95], [3.928, 0.523, 16.73], [5.261, 0.797, 26.424], [6.172, 9.227, 20.44], [8.076, 4.3, 26.468], [10.286, 9.313, 22.306], [6.51, 4.276, 22.864], [1.538, 6.28, 20.662], [7.743, 9.55, 24.654], [8.526, 7.633, 19.059], [3.966, 2.543, 26.051], [9.223, 2.548, 26.032], [10.515, 7.798, 26.399], [8.074, 0.801, 26.467], [10.471, 6.047, 24.444], [3.965, 6.043, 26.049], [5.218, 9.549, 24.468], [1.286, 7.852, 22.838], [2.022, 0.805, 20.916], [2.818, 7.793, 26.468], [8.729, 9.766, 21.179], [2.818, 4.293, 26.467], [5.261, 7.795, 26.424], [1.386, 0.793, 24.932], [6.57, 7.89, 22.795], [2.606, 8.03, 20.936], [1.386, 4.293, 24.929], [4.164, 3.197, 17.82], [2.817, 0.793, 26.472], [7.704, 4.109, 21.055], [9.223, 6.047, 26.032], [10.268, 2.788, 18.717], [4.224, 4.668, 21.633], [10.516, 4.295, 26.4], [6.796, 6.014, 20.837], [10.513, 0.798, 26.4], [5.261, 4.297, 26.425], [4.089, 7.566, 22.216], [5.219, 2.55, 24.468], [5.939, 0.824, 22.644], [0.971, 9.346, 20.691], [5.235, 9.461, 22.259], [6.129, 2.88, 20.572], [2.5, 2.542, 24.653], [7.789, 7.905, 20.822], [1.385, 7.794, 24.929], [9.222, 9.548, 26.032], [2.739, 1.81, 17.644], [7.745, 6.049, 24.652], [1.612, 3.495, 18.384], [8.506, 2.302, 21.716], [8.076, 7.798, 26.466], [6.63, 4.299, 24.95], [10.471, 9.548, 24.444], [3.445, 9.904, 21.488], [0.628, 2.338, 20.622], [2.062, 0.521, 18.973], [0.281, 7.955, 11.765], [5.37, 2.509, 15.785], [9.403, 7.848, 14.404], [1.169, 4.315, 15.481], [2.323, 10.353, 14.731], [10.304, 9.02, 18.114], [7.813, 4.129, 13.216], [9.442, 4.666, 21.891], [5.866, 6.74, 16.952], [0.711, 5.476, 11.272], [2.536, 6.651, 14.547], [8.886, 9.331, 16.332], [5.001, 4.888, 15.177], [9.6, 0.946, 18.431], [8.926, 1.65, 13.2], [10.003, 5.946, 15.821], [7.564, 3.387, 15.673], [6.753, 0.777, 17.423], [5.176, 9.032, 17.666], [8.21, 9.622, 12.587], [3.326, 5.115, 19.029], [6.228, 7.959, 11.591], [7.339, 6.194, 14.886], [8.195, 5.267, 17.092], [7.392, 0.92, 19.738], [8.593, 3.794, 19.276], [8.816, 1.238, 15.823], [5.121, 7.486, 14.456], [9.387, 7.445, 22.023], [2.393, 8.027, 10.72]]}, "run_times": ["melt and quench of 2 cells with the learned potential PET-MAD, 64 runs (174 atoms): 2,699 to 5,147 s each on 4 vCPUs (AMD EPYC, Intel Xeon).", "r²SCAN relaxation, 128 runs (174 atoms): 419 to 4,135 s each on 16 vCPUs (AMD EPYC, Intel Xeon).", "a step, with no result as it stopped with an error, 8 runs: 7 to 9 s each on 16 vCPUs (AMD EPYC, Intel Xeon)."]}